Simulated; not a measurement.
{"formula": "Y5AgTe4", "space_group": "I4/m", "property": "surface energy and work function", "of": {"face": "(0 0 1)", "termination": "Y5AgTe4, with Y5AgTe4 at 3.07 Å beneath it as cut"}, "method": {"name": "r²SCAN+rVV10 on a slab", "program": "dft", "known_error": "In our r²SCAN tests, work functions were 0.2 eV too low on average and up to 0.7 (37 faces of 16 crystals), and five elements' mean surface energies within 21% of measurement; compounds' are untested."}, "notes": ["The surface stress is rough: in our test on one face of a metal, it went from 0.8 to 1.9 N/m with the mesh and the thickness.", "The cut breaks 8.6 Y–Te (3.08 Å) and 2.2 Ag–Y (3.07 Å) bonds per nm², for the two new faces together.", "The slab is bare and stoichiometric. A learned potential (PET-OMat) chose its cut and starting positions, from which r²SCAN+rVV10 relaxed it. A reconstruction may have been missed, and no other thickness was tried.", "The values leave out spin–orbit coupling."], "values": {"surface_energy_J_per_m2": 0.69, "work_function_eV": 3.2, "tensile_surface_stress_averaged_over_directions_N_per_m": 1.2, "outer_atoms_move_out_from_slab_middle_A": {"Y": {"least": -0.33, "greatest": -0.2}, "Te": 0.27, "Ag": -0.18}}, "structure": {"cell": {"a": 9.637, "c": 6.136}, "sites": [["Ag", "2a", 0, 0, 0], ["Y", "2b", 0, 0, 0.5], ["Y", "8h", 0.0985, 0.2833, 0], ["Te", "8h", 0.1945, 0.5923, 0]], "relaxed_in": "r²SCAN+rVV10", "starting_structure": "a calculated one from the Alexandria database", "slab": {"atoms": 40, "thickness_A": 12.3, "surface_cell": {"a": 9.64, "b": 9.64, "gamma": 90.0}}}, "ground_state": {"method": "r²SCAN+rVV10", "program": "dft", "energy_above_hull_meV_per_atom": 21, "magnetic_order": "none"}, "run_times": {"this_property": ["The learned potential PET-OMat, first guess at the structure, which DFT may not use (10 atoms): 11 s on 4 vCPUs (Intel Xeon).", "The learned potential PET-OMat, screening and relaxations of candidate slabs, 3 runs (at most 112 atoms): from 38 s (1 face) to 3.3 min (14 faces) on 16 vCPUs, summing to 4.7 min.", "r²SCAN+rVV10 relaxation in a fixed cell, 5 runs (cell with vacuum): from 41 s (20 atoms, 36 k-points, 4 steps) to 5.3 min (60 atoms, 15 k-points, 6 steps) on 16 vCPUs (Intel Xeon), summing to 13 min.", "r²SCAN+rVV10 single point, 9 runs: from 44 s (20 atoms, 81 k-points, cell with vacuum) to 6.0 min (60 atoms, 32 k-points, cell with vacuum) on 16 vCPUs, summing to 21 min.", "Together these used 10 vCPU-hours.", "These runs were for 5 cuts of its faces together."]}}